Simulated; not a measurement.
{"formula": "LaGaSi", "space_group": "I4_1md", "property": "orbital make-up of the electronic states", "method": {"name": "r²SCAN, with Löwdin's projections of the states", "program": "our DFT code", "known_error": "In our tests on 61 crystals, our DFT code and VASP agreed within 0.05 eV on a centre and 1 point on a share nine times in ten, but another choice of orbitals often changes a share by 10 to 60% of itself, and typically moves a centre by 0.1 eV, or by 0.3 for an early metal's d and 0.7 for a metal's p."}, "notes": ["Our DFT code projects the states on free atoms' orbitals, made orthogonal by Löwdin's method, and our own script averages over energy, so counts and shares are approximate.", "A shell's centre is the mean energy of the middle 80% of its filled states, over all its element's atoms, and its marks are the means around their 10% and 90% points. Its count includes its share of the bonds, so a formally empty shell has one too.", "Energies are from the Fermi level, and states are counted down to −12 eV, or −17 for La 5d, Ga 4s, Ga 4p and Si 3p. A shell may have gaps between its marks, so its centre is a mean and needn't be a level. Weight in a distant band can pull a mark far out, and the centre too.", "Densities of states are of both spins, and are converged to about 5%, except beside narrow peaks and in dips. Those at the Fermi level are averaged over about 0.1 eV, so beside a steep edge they take in its tail.", "The rest of the states lies in shells that aren't named, such as most elements' outer s, or in no orbital, as between the atoms. Most metals' empty p shells aren't projected on, so their neighbours' counts and shares take in part of that weight.", "The d shell of La is wide enough to take in part of the neighbours' states, so its weight in the filled states and at the Fermi level can be too high.", "The f shell of La is empty in the free atom, so its count is mixed in from other states, and its weight in the filled states and at the Fermi level depends much on the projection."], "values": {"filled_shells": {"La 5d": {"electrons_per_atom": 2.2, "centre_eV": -2.34, "lower_mark_eV": -7.6, "upper_mark_eV": -0.5}, "La 4f": {"electrons_per_atom": 0.1, "centre_eV": -1.98, "lower_mark_eV": -5.9, "upper_mark_eV": -0.3}, "Ga 4s": {"electrons_per_atom": 1.0, "centre_eV": -7.52, "lower_mark_eV": -9.9, "upper_mark_eV": -3.8}, "Ga 4p": {"electrons_per_atom": 2.1, "centre_eV": -3.28, "lower_mark_eV": -8.3, "upper_mark_eV": -1.0}, "Si 3p": {"electrons_per_atom": 2.8, "centre_eV": -3.19, "lower_mark_eV": -6.8, "upper_mark_eV": -1.4}}, "states_at_the_fermi_level_per_eV_per_atom": 0.26, "mean_states_per_eV_per_atom_in_ranges_from_the_fermi_level": {"−1.5 to 0 eV": 0.44, "−0.3 to 0 eV": 0.24, "0 to 0.3 eV": 0.29, "0 to 1.5 eV": 0.57}, "shares_at_the_fermi_level_percent": {"La 5d": 46, "Ga 4p": 14, "Si 3p": 13, "La 4f": 9, "Ga 4s": 8, "the rest": 11}, "states_at_the_fermi_level_per_eV_per_atom_of_its_element": {"La 5d": 0.36, "La 4f": 0.071, "Ga 4s": 0.06, "Ga 4p": 0.11, "Si 3p": 0.099}}, "structure": {"cell": {"a": 4.33, "c": 14.36}, "sites": [["La", "4a", 0, 0, 0], ["Ga", "4a", 0, 0, 0.417], ["Si", "4a", 0, 0, 0.5842]], "relaxed_in": "r²SCAN", "starting_structure": "a calculated one from the Materials Project"}, "ground_state": {"method": "r²SCAN", "program": "our DFT code", "energy_above_hull_meV_per_atom": 0, "magnetic_order": "none"}, "notes_on_the_results": {"notes": ["Within 1.5 eV of the Fermi level the density of states, per eV and atom and averaged over about 0.1 eV, is highest (1.11) at the upper end of that range. Within 1.5 eV of the Fermi level it is lowest (0.22) at −0.05 eV."]}, "run_times": {"this_property": ["Our DFT code, r²SCAN single point with density of states (6 atoms, 9×9×9 k-mesh, 16×16×16 k-mesh for the density of states): 23 s on 16 vCPUs (AMD EPYC)."]}}